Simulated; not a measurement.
{"defect": "interstitial O", "place": "0.6 Å into the amorphous SiO₂ from interface 2, the C face, (000-1), of 4H-SiC under SiO₂", "stack": "SiO₂ on the polar faces of 4H-SiC", "series": ["interstitial O in a stack of SiO₂ on the polar faces of 4H-SiC, by its depth at interface 2, the C face, (000-1), of 4H-SiC under SiO₂"], "model": "The clean cell has 282 atoms and is 11.1 × 11.1 Å in the plane. It repeats 15 Å of 4H-SiC and 11 Å of amorphous SiO₂, with no vacuum. In the plane the 4H-SiC has r²SCAN's lattice constant (a = 3.078 Å). The film is one small, fully bonded network of about 2.2 g/cm³, which stands in for the glass. Interface 1 has 11 Si–O bonds to the film, with one C adatom on three Si. Interface 2 has eight C–Si and three C–O bonds to the film. The cell is one of 48 networks that were annealed by switching bonds under a model of springs, with eight H atoms on chosen sorts of site. The learned potential PET-MAD relaxed the lowest, and r²SCAN chose among eight for a low energy, a clean gap, a small field in the channel and a usual density. The cell was aged until 47 anneals and pushes with PET-MAD proposed nothing that r²SCAN put 0.01 eV lower. r²SCAN then relaxed its atoms and its period. A real interface has many local structures, and this is only one.", "method": "Plane-wave PAW DFT in our DFT code, with waves that fade out about a cutoff of 510 eV and end at 561, the one k-point (¼, ¼, ¼) and 0.01 eV of Gaussian smearing. The meta-GGA r²SCAN and the screened hybrid HSE06 each relaxed all the atoms, at a fixed lattice. The learned potential PET-MAD, which knows no charge, relaxed 78 starts near this site and proposed 19 forms. Rough neutral single points, and then the relaxed states' orbitals, suggested which charges could be stable with the Fermi level between about -1.6 and 4.7 eV on HSE06's scale below. No charge past ±4 was tried, nor past ±2 in a cell that differs from the clean one only by an O atom or an added H. r²SCAN relaxed the likeliest forms, and some that were built by rule, with the charge +2, +1, 0, −1 or −2. In each charge that it held, it also relaxed any new form among the lowest two that another learned potential found from those forms and 32 or more distortions. That search had two rounds, whose starts and forms are counted together, repeats included. The second had more and other distortions, and handed up to twice as many forms to r²SCAN. HSE06 relaxed the lowest of them and further starts, with the charge +2, +1, 0, −1 or −2. Each charge's lowest state was then solved again, in every functional, with a free spin and a search for lower electronic states. A charge counts only if it stays at the defect. Its periodic images are removed by this study's own solution of Komsa and Pasquarello's model, with a Gaussian charge and a fitted dipole between layers of calculated permittivity, lined up at the far atoms. As a check, HSE06 relaxed each state again in a cell of twice the area, without that search. A layer's band edges are calculated apart, in the same functional on a k-mesh, and lined up by the potential at its inner atoms. They are the bulk material's, and lack a thin layer's confinement, though a monolayer's are those of the lone sheet. A crystal's have r²SCAN's shift from spin–orbit coupling, which nothing else has, and a glass's lie in the tails of its bands. No energy has vibrations or temperature.", "known_errors": "Against 10 measured levels of dangling bonds at Si and SiC under SiO₂, HSE06 was 0.58 eV off on average (28% of the gap). That failed our check, as it did no better between like cases than predicting no change. On Si its +1/0 levels were on average 0.31 eV too low (28%), and its 0/−1 levels 0.13 eV too high (12%). On SiC those of a C adatom over a second-layer C, which may not be the measured centre, were 2.01 eV too high (62%). On the hollow site, which was tried afterwards, its +1/0 level was 0.43 eV too low (13%), and its 0/−1 level 0.92 eV too high (28%). Against 46 measured levels of main-group defects in bulk crystals, placed in the middle of such stacks' channels, HSE06 gave a value for 43, and was 0.13 eV off on average (7% of the gap). That missed our marks, but beat predicting no change between like cases. Against 24 measured levels of transition metals placed likewise, HSE06 was 0.18 eV off on average (13% of the gap). That passed our check. Against 9 measured levels in insulators, which are less surely assigned, HSE06 gave a value for 7, and was 0.54 eV off on average (8% of the insulator's calculated gap), mostly too low. That missed our marks, but beat predicting no change between like cases. Against 36 measured valence offsets at insulators, HSE06 was 0.73 eV off on average (36% of their size), mostly too low. That missed our marks, but beat predicting no change between like cases. HSE06's isotropic hyperfine couplings were a median of 22% from 9 measured ones. That missed our marks, but beat predicting no change between like cases. This stack's HSE06 barrier for holes from 4H-SiC into amorphous SiO₂, at its (0001) face, is 0.64 eV (23%) under the median of 4 laboratories' measurements, which span 1.1 eV. This stack's HSE06 barrier for electrons from the valence edge of 4H-SiC into amorphous SiO₂, at its (0001) face, is 0.72 eV (12%) under one laboratory's measurement. A 4×4 k-mesh moved r²SCAN's formation energies of seven defects by up to 0.03 eV (about 1%) in a stack on Si that is 12 Å wide, and a Si vacancy's by 0.18 eV (about 5%) in one of 11 Å. The search for forms had one round unless the method says two, and it can miss a lower one, above all in a glass. After one round, a harder search put some charge over 0.1 eV lower in r²SCAN in 18 of 70 random defects, by 0.55 eV on average (19% of those formation energies) and up to 1.3. After two, a third round did so in 8 of 50 others, by 0.47 eV on average (23% of those formation energies) and up to 1.0. A state with fewer than two unpaired electrons had our DFT code's light search for lower electronic states, and its standard one lowered none of 180 such states. In 139 defects, VASP's r²SCAN levels on the same structures differed by 0.02 eV on average (0.8% of the first layer's HSE06 gap).", "notes": ["The defect may have further levels in its own layer's wider gap, since a charge whose orbital lies in the bands of 4H-SiC can't be kept on it here.", "In charge +2 it lies 0.7 Å into the 4H-SiC from interface 2, the C face, (000-1), of 4H-SiC under SiO₂.", "At a level outside the gap of 4H-SiC, one of the two charges would in time give its carrier to those bands. It stays at the defect here, since this thin cell's gap is wider or its own atoms hold it."], "conventions": "Edges, levels and orbitals count from each functional's own valence edge of 4H-SiC, where that layer comes nearest to the defect. A formation energy has the Fermi level there, and exchanges atoms with O₂ molecules. Atoms keep their numbers in the clean stack. The near atoms' places count from the defect's centre, with z across the layers. Each is at its periodic image nearest that, so a bond may cross the cell's edge. An IAO charge is an atom's charge in our DFT code's intrinsic atomic orbitals. A distortion includes any shift of whole layers against each other, which so small a cell can exaggerate.", "band_edges_eV": {"HSE06": {"4H-SiC": {"valence": 0.0, "conduction": 3.13}, "amorphous SiO₂": {"valence": -2.32, "conduction": 5.15}}, "HISS": {"4H-SiC": {"valence": 0.0, "conduction": 3.67}, "amorphous SiO₂": {"valence": -2.64, "conduction": 5.9}}, "TASK": {"4H-SiC": {"valence": 0.0, "conduction": 2.96}, "amorphous SiO₂": {"valence": -2.08, "conduction": 6.42}}, "r²SCAN": {"4H-SiC": {"valence": 0.0, "conduction": 2.6}, "amorphous SiO₂": {"valence": -1.89, "conduction": 4.47}}, "G₀W₀ from HSE06, in the bulk crystal, on HSE06's scale, with no like correction to the defect's levels": {"known_error": "G₀W₀'s edges aren't shown to be better than the hybrids'. It has no vertex terms or vibrations, its gap of Si is 1.41 eV, or 26% over the 1.12 measured at room temperature, and a start from r²SCAN made seven crystals' gaps 6 to 15% narrower.", "4H-SiC": {"valence": -0.68, "conduction": 3.01}}}, "lowest held charges as the Fermi level rises through the gap of 4H-SiC": {"HSE06": ["0", "−2"], "HISS": ["0", "−2"], "TASK": ["0", "−2"], "r²SCAN": ["0", "−2"]}, "charge_transition_levels": [{"charges": "+2/+1", "eV": {"HSE06": 0.57, "HISS": 0.86, "TASK": 0.27, "r²SCAN": 0.1}, "against 4H-SiC": {"in the gap": ["HSE06", "HISS", "TASK", "r²SCAN"]}, "in_HSE06": {"both_charges_can_be_the_lowest": false, "mass_weighted_distortion_angstrom_root_u": 4.8, "note": "The two charges differ in their bonds, so the distortion and any relaxation energy include that rebonding, which may have a barrier.", "from the edges of 4H-SiC, eV": {"over_valence": 0.57, "under_conduction": 2.56}, "from the edges of amorphous SiO₂, eV": {"over_valence": 2.89, "under_conduction": 4.58}, "at the fixed atoms of charge +2": {"vertical_level_eV": 1.42, "relaxation_energy_eV": 0.85}, "eV in a cell of twice the area": 0.6}}, {"charges": "+2/0", "eV": {"HSE06": -0.18, "HISS": -0.01, "TASK": -0.53, "r²SCAN": -0.54}, "against 4H-SiC": {"under the valence edge": ["HSE06", "HISS", "TASK", "r²SCAN"]}, "in_HSE06": {"both_charges_can_be_the_lowest": true, "mass_weighted_distortion_angstrom_root_u": 14.8, "note": "The two charges differ in their bonds, so the distortion and any relaxation energy include that rebonding, which may have a barrier.", "from the edges of 4H-SiC, eV": {"over_valence": -0.18, "under_conduction": 3.31}, "from the edges of amorphous SiO₂, eV": {"over_valence": 2.14, "under_conduction": 5.33}, "eV in a cell of twice the area": -0.16}}, {"charges": "+1/0", "eV": {"HSE06": -0.93, "HISS": -0.89, "TASK": -1.33, "r²SCAN": -1.19}, "against 4H-SiC": {"under the valence edge": ["HSE06", "HISS", "TASK", "r²SCAN"]}, "in_HSE06": {"both_charges_can_be_the_lowest": false, "mass_weighted_distortion_angstrom_root_u": 12.6, "note": "The two charges differ in their bonds, so the distortion and any relaxation energy include that rebonding, which may have a barrier.", "from the edges of 4H-SiC, eV": {"over_valence": -0.93, "under_conduction": 4.07}, "from the edges of amorphous SiO₂, eV": {"over_valence": 1.39, "under_conduction": 6.08}, "at the fixed atoms of charge +1": {"vertical_level_eV": 1.35, "relaxation_energy_eV": 2.28}, "eV in a cell of twice the area": -0.91}}, {"charges": "0/−1", "eV": {"HSE06": 3.13, "HISS": 3.45, "TASK": 2.5, "r²SCAN": 2.46}, "against 4H-SiC": {"in the gap": ["HSE06", "HISS", "TASK", "r²SCAN"]}, "in_HSE06": {"both_charges_can_be_the_lowest": false, "mass_weighted_distortion_angstrom_root_u": 7.2, "note": "The two charges differ in their bonds, so the distortion and any relaxation energy include that rebonding, which may have a barrier.", "from the edges of 4H-SiC, eV": {"over_valence": 3.13, "under_conduction": 0.01}, "from the edges of amorphous SiO₂, eV": {"over_valence": 5.45, "under_conduction": 2.02}, "at the fixed atoms of charge −1": {"vertical_level_eV": 0.43, "relaxation_energy_eV": 2.69}, "eV in a cell of twice the area": 3.1}}, {"charges": "0/−2", "eV": {"HSE06": 2.92, "HISS": 3.31, "TASK": 2.44, "r²SCAN": 2.39}, "against 4H-SiC": {"in the gap": ["HSE06", "HISS", "TASK", "r²SCAN"]}, "in_HSE06": {"both_charges_can_be_the_lowest": true, "mass_weighted_distortion_angstrom_root_u": 8.3, "note": "The two charges differ in their bonds, so the distortion and any relaxation energy include that rebonding, which may have a barrier.", "from the edges of 4H-SiC, eV": {"over_valence": 2.92, "under_conduction": 0.22}, "from the edges of amorphous SiO₂, eV": {"over_valence": 5.24, "under_conduction": 2.23}, "eV in a cell of twice the area": 2.93}}, {"charges": "−1/−2", "eV": {"HSE06": 2.71, "HISS": 3.17, "TASK": 2.38, "r²SCAN": 2.31}, "against 4H-SiC": {"in the gap": ["HSE06", "HISS", "TASK", "r²SCAN"]}, "in_HSE06": {"both_charges_can_be_the_lowest": false, "mass_weighted_distortion_angstrom_root_u": 2.3, "from the edges of 4H-SiC, eV": {"over_valence": 2.71, "under_conduction": 0.43}, "from the edges of amorphous SiO₂, eV": {"over_valence": 5.03, "under_conduction": 2.44}, "at the fixed atoms of charge −1": {"vertical_level_eV": 3.39, "relaxation_energy_eV": 0.68}, "at the fixed atoms of charge −2": {"vertical_level_eV": 1.95, "relaxation_energy_eV": 0.75}, "eV in a cell of twice the area": 2.77}}], "U = E(q+1) + E(q−1) − 2E(q), in eV, by q": {"+1": {"HSE06": -1.5, "HISS": -1.75, "TASK": -1.6, "r²SCAN": -1.29}, "0": {"HSE06": 4.06, "HISS": 4.34, "TASK": 3.83, "r²SCAN": 3.65}, "−1": {"HSE06": -0.42, "HISS": -0.29, "TASK": -0.13, "r²SCAN": -0.15}}, "charge_states": [{"charge": "+2", "formation_energy_eV": {"HSE06": -1.84, "HISS": -2.49, "r²SCAN": -1.15}, "in_HSE06": {"net_spin_moment_mu_B": 0, "atoms": [{"atom": "O283", "bonds_angstrom": {"C3": 1.319, "Si20": 1.849, "Si18": 1.911}, "bond_angles_degrees": [105.8, 117.4, 126.7], "iao_charge": -0.51}, {"atom": "C3", "bonds_angstrom": {"O256": 1.243, "O283": 1.319, "Si17": 1.85}, "bond_angles_degrees": [116.6, 121.5, 121.8], "iao_charge": 0.34, "iao_charge_in_the_clean_stack": -0.56}, {"atom": "Si18", "bonds_angstrom": {"C33": 1.796, "C4": 1.802, "C14": 1.866, "O283": 1.911}, "bond_angles_degrees": [91.6, 107.6, 108.9, 113.0, 115.1, 117.7], "iao_charge": 1.2, "iao_charge_in_the_clean_stack": 1.04}, {"atom": "Si20", "bonds_angstrom": {"C8": 1.828, "O283": 1.849, "C35": 1.864, "C7": 1.868}, "bond_angles_degrees": [92.6, 102.7, 111.7, 115.2, 115.5, 115.9], "iao_charge": 1.19, "iao_charge_in_the_clean_stack": 1.03}], "new_bonds_angstrom": {"C3–O283": 1.32, "Si18–O283": 1.91, "Si20–O283": 1.85}, "broken_bonds_angstrom": {"C3–Si18": 2.6, "C3–Si20": 2.72}, "largest_move_of_a_host_atom_angstrom": {"within 5 Å": 0.75, "beyond": 0.12}, "localised_orbitals": [{"eV": 1.08, "spin": "both", "filling": 0.0, "share_on_the_near_atoms": 0.84, "largest_shares": {"C3": 0.48, "O256": 0.14, "O283": 0.08}}], "included_correction_for_periodic_images_eV": 0.48, "near_atoms_angstrom": {"Si195": [0.69, -0.41, -0.75], "C7": [0.24, -0.32, 1.16], "O275": [-0.49, -0.11, -1.81], "Si20": [-0.81, 1.01, 1.95], "O249": [2.1, 0.4, -1.02], "O255": [1.13, -1.89, -1.08], "Si23": [1.97, 0.16, 1.96], "Si19": [-0.15, -2.09, 1.9], "O228": [0.93, 2.56, -1.06], "O283": [-2.56, 0.94, 1.35], "C8": [-0.56, 2.7, 1.29], "Si209": [-0.57, 2.94, -0.59], "Si196": [2.33, 1.92, -0.53], "C3": [-3.0, -0.22, 0.9], "O273": [-1.9, 2.26, -1.25], "O256": [-3.29, -0.27, -0.3], "H187": [-1.95, -2.69, 0.29], "C35": [-1.0, 0.89, 3.8], "Si17": [-3.25, -1.66, 2.03], "Si18": [-4.07, 1.81, 2.14], "C4": [-3.58, 3.4, 1.45], "C33": [-3.98, 1.61, 3.92], "C14": [-5.6, 1.05, 1.4]}}, "change of HSE06's formation energy in a cell of twice the area, eV": -0.08}, {"charge": "+1", "formation_energy_eV": {"HSE06": -1.26, "HISS": -1.63, "r²SCAN": -1.05}, "in_HSE06": {"net_spin_moment_mu_B": 1, "atoms": [{"atom": "O283", "bonds_angstrom": {"C3": 1.297, "Si20": 1.633}, "bond_angles_degrees": [135.3], "iao_charge": -0.5}, {"atom": "C3", "bonds_angstrom": {"O283": 1.297, "O256": 1.339, "Si17": 1.961, "Si18": 2.027}, "bond_angles_degrees": [101.2, 104.9, 106.6, 110.1, 114.8, 119.7], "iao_charge": 0.06, "iao_charge_in_the_clean_stack": -0.56}, {"atom": "Si20", "bonds_angstrom": {"O283": 1.633, "C8": 1.852, "C7": 1.864, "C35": 1.892}, "bond_angles_degrees": [93.4, 94.4, 112.8, 115.2, 118.4, 119.5], "iao_charge": 1.24, "iao_charge_in_the_clean_stack": 1.03}], "new_bonds_angstrom": {"C3–O283": 1.3, "Si20–O283": 1.63}, "broken_bonds_angstrom": {"C3–Si20": 2.71}, "largest_move_of_a_host_atom_angstrom": {"within 5 Å": 0.59, "beyond": 0.11}, "hirshfeld_spins": {"C3": 0.23, "O283": 0.2, "Si18": 0.09, "O256": 0.09}, "hyperfine_couplings_MHz": [{"atom": "O283", "isotope": "O-17", "isotropic": -24.4, "principal_values": [-102.6, 14.7, 14.8]}, {"atom": "Si17", "isotope": "Si-29", "isotropic": -62.1, "principal_values": [-95.8, -45.6, -45.0]}, {"atom": "C3", "isotope": "C-13", "isotropic": -0.5, "principal_values": [-35.2, -32.0, 65.7]}, {"atom": "Si18", "isotope": "Si-29", "isotropic": -21.7, "principal_values": [-59.7, -3.6, -1.8]}], "localised_orbitals": [{"eV": 0.98, "spin": "down", "filling": 0.0, "share_on_the_near_atoms": 0.76, "largest_shares": {"C3": 0.23, "O283": 0.18, "Si18": 0.1, "Si17": 0.08}}], "included_correction_for_periodic_images_eV": 0.1, "near_atoms_angstrom": {"Si195": [0.74, -0.4, -0.73], "C7": [0.41, -0.34, 1.19], "O275": [-0.46, -0.1, -1.78], "O283": [-1.94, 0.63, 0.9], "Si20": [-0.7, 0.99, 1.9], "O249": [2.13, 0.41, -1.04], "O255": [1.15, -1.88, -1.09], "Si19": [-0.12, -2.06, 1.89], "Si23": [2.04, 0.15, 1.96], "O228": [0.91, 2.55, -1.08], "Si209": [-0.58, 2.96, -0.58], "C8": [-0.53, 2.73, 1.3], "Si196": [2.33, 1.94, -0.54], "H187": [-1.96, -2.57, 0.3], "O273": [-1.92, 2.32, -1.24], "C3": [-3.14, 0.17, 1.05], "O256": [-3.56, -0.2, -0.16], "C35": [-0.99, 0.88, 3.77], "Si17": [-3.26, -1.52, 2.03], "Si18": [-4.13, 1.63, 2.05]}}, "change of HSE06's formation energy in a cell of twice the area, eV": -0.06, "higher_forms_without_the_electronic_search": {"r²SCAN": [{"eV_higher": 0.08, "net_spin_moment_mu_B": 1, "new_bonds_angstrom": {"C3–O283": 1.4, "Si18–O283": 1.78, "Si20–O283": 1.78}, "broken_bonds_angstrom": {"C3–Si18": 2.61, "C3–Si20": 2.61}}]}}, {"charge": "0", "formation_energy_eV": {"HSE06": -2.2, "HISS": -2.52, "r²SCAN": -2.24}, "in_HSE06": {"net_spin_moment_mu_B": 0, "atoms": [{"atom": "O283", "bonds_angstrom": {"C7": 1.451, "Si195": 1.624}, "bond_angles_degrees": [128.8], "iao_charge": -0.68}, {"atom": "C7", "bonds_angstrom": {"O283": 1.451, "Si20": 1.872, "Si23": 1.897, "Si19": 1.909}, "bond_angles_degrees": [92.1, 109.6, 112.0, 112.3, 114.2, 115.8], "iao_charge": -0.57, "iao_charge_in_the_clean_stack": -1.07}, {"atom": "Si195", "bonds_angstrom": {"O255": 1.574, "O275": 1.591, "O283": 1.624, "O249": 1.628}, "bond_angles_degrees": [105.9, 107.0, 107.3, 110.1, 110.6, 115.7], "iao_charge": 1.82, "iao_charge_in_the_clean_stack": 1.65}], "new_bonds_angstrom": {"C7–O283": 1.45, "Si195–O283": 1.62}, "broken_bonds_angstrom": {"C7–Si195": 2.77}, "largest_move_of_a_host_atom_angstrom": {"within 5 Å": 0.84, "beyond": 0.48}, "included_correction_for_periodic_images_eV": 0.0, "near_atoms_angstrom": {"O283": [0.0, 0.0, 0.0], "C7": [0.25, -0.3, 1.4], "Si195": [0.91, -0.36, -1.3], "Si20": [-1.05, 0.92, 1.97], "O275": [0.0, -0.05, -2.56], "O255": [1.22, -1.9, -1.23], "O249": [2.33, 0.43, -1.24], "Si23": [1.99, 0.17, 1.99], "Si19": [-0.15, -2.09, 1.95], "O228": [1.02, 2.57, -1.06], "Si209": [-0.49, 2.89, -0.57], "C8": [-0.6, 2.64, 1.3], "O256": [-3.02, 0.11, 0.0], "O273": [-1.71, 2.22, -1.39], "Si196": [2.42, 1.91, -0.55], "C3": [-2.79, 0.34, 1.42], "H187": [-1.94, -2.57, 0.34]}}, "change of HSE06's formation energy in a cell of twice the area, eV": -0.04, "higher_forms_without_the_electronic_search": {"r²SCAN": [{"eV_higher": 1.12, "net_spin_moment_mu_B": 0, "new_bonds_angstrom": {"C7–C35": 1.76, "Si20–O283": 1.64, "Si195–O283": 1.61}, "broken_bonds_angstrom": {"C7–Si195": 3.75, "Si20–C35": 2.72}}, {"eV_higher": 1.57, "net_spin_moment_mu_B": 0, "new_bonds_angstrom": {"C3–O283": 1.36, "Si20–O283": 1.6}, "broken_bonds_angstrom": {"C3–Si20": 2.68}}, {"eV_higher": 3.68, "net_spin_moment_mu_B": 0, "new_bonds_angstrom": {"Si214–O283": 1.66, "O256–O283": 1.46}, "broken_bonds_angstrom": {"Si214–O256": 2.44}}]}}, {"charge": "−1", "formation_energy_eV": {"HSE06": 0.93, "HISS": 0.93, "r²SCAN": 0.22}, "in_HSE06": {"net_spin_moment_mu_B": 1, "atoms": [{"atom": "O283", "bonds_angstrom": {"Si195": 1.601, "Si209": 1.813}, "bond_angles_degrees": [132.7], "iao_charge": -0.93}, {"atom": "C7", "bonds_angstrom": {"Si19": 1.828, "Si23": 1.829, "Si20": 1.832}, "bond_angles_degrees": [116.4, 117.4, 117.5], "iao_charge": -0.84, "iao_charge_in_the_clean_stack": -1.07}, {"atom": "Si195", "bonds_angstrom": {"O283": 1.601, "O255": 1.615, "O275": 1.617, "O249": 1.648}, "bond_angles_degrees": [103.9, 107.1, 108.0, 108.4, 113.9, 115.8], "iao_charge": 1.8, "iao_charge_in_the_clean_stack": 1.65}], "new_bonds_angstrom": {"Si195–O283": 1.6, "Si209–O283": 1.81}, "broken_bonds_angstrom": {"C7–Si195": 3.06}, "largest_move_of_a_host_atom_angstrom": {"within 5 Å": 1.23, "beyond": 0.54}, "hirshfeld_spins": {"C7": 0.58}, "hyperfine_couplings_MHz": [{"atom": "C7", "isotope": "C-13", "isotropic": 102.5, "principal_values": [35.5, 35.6, 236.4]}, {"atom": "O283", "isotope": "O-17", "isotropic": -34.0, "principal_values": [-53.1, -24.6, -24.4]}, {"atom": "Si23", "isotope": "Si-29", "isotropic": 34.3, "principal_values": [33.2, 33.7, 36.1]}, {"atom": "Si19", "isotope": "Si-29", "isotropic": 33.8, "principal_values": [32.3, 33.2, 35.8]}], "localised_orbitals": [{"eV": 3.4, "spin": "down", "filling": 0.0, "share_on_the_near_atoms": 0.65, "largest_shares": {"C7": 0.51}}], "included_correction_for_periodic_images_eV": 0.13, "near_atoms_angstrom": {"O283": [-0.24, 0.82, -0.58], "Si195": [0.76, -0.16, -1.38], "C7": [0.32, -0.39, 1.65], "O255": [0.8, -1.69, -0.86], "Si20": [-0.99, 0.87, 1.89], "O249": [2.28, 0.46, -1.27], "Si209": [-0.44, 2.62, -0.58], "Si23": [2.03, 0.15, 2.0], "O275": [0.2, -0.27, -2.89], "Si19": [-0.11, -2.13, 2.0], "C8": [-0.57, 2.61, 1.34], "O256": [-3.04, 0.06, -0.02], "C3": [-2.77, 0.31, 1.39], "Si196": [2.45, 1.95, -0.58], "O228": [1.16, 2.78, -1.07], "H187": [-1.87, -2.6, 0.36], "O273": [-1.93, 2.39, -1.31]}}, "change of HSE06's formation energy in a cell of twice the area, eV": -0.07, "higher_forms_without_the_electronic_search": {"r²SCAN": [{"eV_higher": 0.14, "net_spin_moment_mu_B": 1, "new_bonds_angstrom": {"Si20–O283": 1.74, "Si195–O283": 1.62}, "broken_bonds_angstrom": {"C7–Si195": 3.04, "Si20–C35": 2.66}}]}}, {"charge": "−2", "formation_energy_eV": {"HSE06": 3.64, "HISS": 4.1, "r²SCAN": 2.54}, "in_HSE06": {"net_spin_moment_mu_B": 0, "atoms": [{"atom": "O283", "bonds_angstrom": {"Si195": 1.601, "Si209": 1.739}, "bond_angles_degrees": [139.0], "iao_charge": -0.94}, {"atom": "C7", "bonds_angstrom": {"Si23": 1.778, "Si19": 1.784, "Si20": 1.791}, "bond_angles_degrees": [113.8, 114.0, 114.2], "iao_charge": -1.2, "iao_charge_in_the_clean_stack": -1.07}, {"atom": "Si195", "bonds_angstrom": {"O283": 1.601, "O255": 1.615, "O275": 1.648, "O249": 1.651}, "bond_angles_degrees": [98.3, 100.5, 108.3, 110.0, 112.2, 126.2], "iao_charge": 1.79, "iao_charge_in_the_clean_stack": 1.65}], "new_bonds_angstrom": {"Si195–O283": 1.6, "Si209–O283": 1.74}, "broken_bonds_angstrom": {"C7–Si195": 2.91}, "largest_move_of_a_host_atom_angstrom": {"within 5 Å": 1.32, "beyond": 0.55}, "localised_orbitals": [{"eV": 2.27, "spin": "both", "filling": 1.0, "share_on_the_near_atoms": 0.68, "largest_shares": {"C7": 0.52}}], "included_correction_for_periodic_images_eV": 0.44, "near_atoms_angstrom": {"O283": [-0.35, 0.91, -0.87], "Si195": [0.73, -0.16, -1.38], "C7": [0.33, -0.38, 1.5], "O255": [0.78, -1.73, -0.98], "Si20": [-0.95, 0.82, 1.88], "O249": [2.25, 0.46, -1.23], "Si209": [-0.47, 2.62, -0.6], "Si23": [1.96, 0.12, 1.98], "Si19": [-0.09, -2.05, 1.98], "C8": [-0.56, 2.59, 1.32], "O275": [0.27, -0.33, -2.95], "O256": [-3.04, 0.04, -0.01], "C3": [-2.76, 0.3, 1.4], "Si196": [2.44, 1.94, -0.55], "O228": [1.17, 2.81, -1.0], "H187": [-1.86, -2.59, 0.37], "O273": [-2.07, 2.51, -1.21]}}, "change of HSE06's formation energy in a cell of twice the area, eV": -0.01, "higher_forms_without_the_electronic_search": {"HSE06": [{"eV_higher": 0.14, "net_spin_moment_mu_B": 0, "new_bonds_angstrom": {"Si20–O283": 1.86, "Si195–O283": 1.71, "Si209–O283": 1.79}, "broken_bonds_angstrom": {"Si20–C35": 2.33}}], "r²SCAN": [{"eV_higher": 0.2, "net_spin_moment_mu_B": 0, "new_bonds_angstrom": {"Si20–O283": 1.86, "Si195–O283": 1.71, "Si209–O283": 1.8}, "broken_bonds_angstrom": {"Si20–C35": 2.35}}, {"eV_higher": 0.76, "net_spin_moment_mu_B": 0, "new_bonds_angstrom": {"Si195–O283": 1.62, "Si212–O283": 1.79}, "broken_bonds_angstrom": {"C7–Si195": 3.27}}]}}], "to_add_to_HSE06's_formation_energies_eV": {"with O from amorphous SiO₂ that is in equilibrium with the element Si": 4.29}, "agreement_of_the_functionals": {"formation_energies_of_one_sign": "5 of 5"}, "run_times": ["r²SCAN relaxation in our DFT code, 23 runs (282 to 283 atoms): 48 to 675 s each on 16 vCPUs (AMD EPYC, AMD EPYC 9755, AMD EPYC 9R45, Intel Xeon, Intel Xeon 6975P-C).", "search of the defect's forms with the learned potential PET-MAD, 2 runs (283 atoms): 782 to 899 s each on 16 vCPUs (AMD EPYC).", "r²SCAN single point with a search for lower states in our DFT code, 6 runs (282 to 283 atoms): 100 to 245 s each on 16 vCPUs (AMD EPYC, Intel Xeon).", "r²SCAN rough single points on the proposed forms in our DFT code, 6 runs (283 atoms): 34 to 160 s each on 16 vCPUs (AMD EPYC, Intel Xeon, Intel Xeon Platinum 8488C).", "relaxations with a learned potential, and not DFT, 10 runs (283 atoms): 7 to 19 s each on one shared H100.", "HSE06 relaxation in our DFT code, 9 runs (282 to 283 atoms): 221 to 1,599 s each on 16 vCPUs (AMD EPYC, AMD EPYC 9755, Intel Xeon, Intel Xeon 6975P-C).", "HSE06 single point with a search for lower states in our DFT code (282 atoms): 29 s on one H200.", "HSE06 single point with a search for lower states in our DFT code, 10 runs (283 atoms): 468 to 1,928 s each on 32 vCPUs (AMD EPYC, AMD EPYC 9755, Intel Xeon).", "HISS single point with a search for lower states in our DFT code, 5 runs (283 atoms): 523 to 889 s each on 32 vCPUs (AMD EPYC, AMD EPYC 9755).", "HISS single point with a search for lower states in our DFT code (282 atoms): 53 s on one H200.", "TASK single point with a search for lower states in our DFT code, 6 runs (282 to 283 atoms): 84 to 527 s each on 16 vCPUs (AMD EPYC, Intel Xeon).", "HSE06 relaxation in our DFT code (564 atoms): 32 s on one H200.", "HSE06 relaxation in our DFT code, 5 runs (565 atoms): 30 to 64 s each on one H100."]}